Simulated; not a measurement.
{"step": "CF3C(O)CO* → CF3CO* + CO*", "face": "Rh(211)", "about": "Part of a network of reactions for the thermal atomic layer deposition of Rh on itself. The slab was cut from the crystal at rev-vdW-DF2's lattice (a = 3.811 Å), and is 8.4 Å thick, with its lowest 50% of atoms held. It has (111) terraces three atoms wide, between (100) steps. In rev-vdW-DF2's tests of this slab with Cl, CO and an adatom, a finer k-mesh than the energies' moved an energy of adsorption by up to 0.02 eV (1.3%), a wider cell (where the site was the same) by 0.006 eV (0.4%), and more held layers by 0.03 eV (1.7%), where the percentages are of those energies' mean size. The clean slab has no moment in rev-vdW-DF2, but r²SCAN+rVV10 has a magnetic state that is 2 meV an atom lower, which isn't used.", "method": "Plane-wave PAW DFT in our DFT code. rev-vdW-DF2 made the structures and vibrations, from starts that learned potentials proposed, and r²SCAN+rVV10, optB88-vdW and RPBE are single points on those structures. optB88-vdW is close kin to rev-vdW-DF2, so their agreement shows little, and RPBE has no dispersion, so it binds large fragments too weakly. A star marks what is adsorbed. Each fragment is alone in its cell on a clean face, where a film that grows is crowded and rough. Energies are electronic, with no zero-point energy unless they say so. The slab is Rh72, with its lowest 36 atoms held, in a cell of 1.07 nm² by 25 Å, with a dipole correction. Its k-mesh is 2×2 shifted for structures and 3×3 for energies, which are extrapolated from a Gaussian smearing of 0.2 eV. Each energy had a search for lower electronic states. rev-vdW-DF2's also tested for a magnet, and the other methods have spin only where it found one. Wavenumbers are with the slab held still, so by the reduced mass the stretch of a bond to one of its atoms is too low, by up to about half where that atom is much the lighter. Reactants and products are each at their lowest found, and apart, from runs that aren't among those timed here. Atoms count as bonded within 1.22 times the sum of their covalent radii plus 0.1 Å, and hollows of different stacking aren't told apart.", "search": "The learned potential PET-MAD began 18 scans and 40 guesses with the bonds half made, and refined the lowest, which it also tried at 24 other places. Another learned potential climbed from 32 copies of the lowest tops. DFT tried 4 of the lowest paths, and a lower one may exist. Moves between sites and conformers are taken to be faster than the step. One calculator jumped between all these structures, which is the likely cause of any warning on its trajectory's energy.", "known_errors": ["Against 15 barriers of small molecules on Ru, Rh, Ir and NiAl, derived from measurements (three are those of functionals that match molecular beams, one of them RPBE), the mean absolute error was 0.41 eV (46% of the mean size) in rev-vdW-DF2, 0.50 (55%) in r²SCAN+rVV10, 0.35 (39%) in optB88-vdW and 0.16 (18%) in RPBE. On average rev-vdW-DF2 put the 7 from the gas 0.56 eV (77%) too low, the 5 splittings on the surface 0.29 eV (31%) too low and the 3 recombinations 0.28 eV (22%) too high. In rev-vdW-DF2, 29 differences between them of over 0.2 eV (0.87 on average) were 58% off, and 86% had the right sign. So rev-vdW-DF2 missed our pass mark (0.2 eV and 25%, with differences under 50% off and 85% right in sign). RPBE met it. Trends between faces are barely tested. No measured case had a halogen, a precursor or a large ligand, or was on Mo or a silicide.", "A random 162 steps were searched again on PET-MAD alone, about three times as hard and from another seed. In rev-vdW-DF2 its top was over 0.1 eV lower (about 14% of a typical barrier) in 24, and that much higher in 11. Only 10 of the lower ones were converged saddles that lead to the products, and those were at most 0.5 eV lower.", "As a test of the program alone, VASP made r²SCAN+rVV10 single points on the same structures for 1099 steps of smaller fragments without spin. Its barriers differed from our DFT code's by a mean 0.004 eV (0.6% of their mean size), and by at most 0.03."], "outcome": "The top is a saddle that was converged on DFT's forces, with a negative curvature along its mode. DFT relaxations from its two sides gave the structures before and after it. Those could stop at 0.05 eV/Å, so either may be a shelf and no true minimum.", "top_above_the_reactants_eV": {"rev-vdW-DF2": 0.43, "r²SCAN+rVV10": 0.41, "optB88-vdW": 0.47, "RPBE": 0.58, "range": "0.17 eV, 36% of their mean size (0.06 eV without RPBE)"}, "reaction_energy_eV": {"rev-vdW-DF2": -1.05, "r²SCAN+rVV10": -1.07, "optB88-vdW": -1.07, "RPBE": -1.31, "range": "0.26 eV, 23% of their mean size (0.02 eV without RPBE)", "signs": "agree"}, "rates": {"about": "By transition-state theory, at kT/h over the highest in free energy of the top and the two sides, with no tunnelling, diffusion or count of equivalent paths. Where two fragments meet, a constant is per site, and is to be multiplied by both coverages. The adsorbate's atoms vibrate harmonically on a rigid slab, with imaginary modes and those under 50 cm⁻¹ raised to that, which understates the entropy of what is loosely bound.", "°C": [200, 300, 400], "forward": {"rev-vdW-DF2_zero_point_change_to_the_top_eV": -0.06, "rev-vdW-DF2_prefactor_over_the_top_at_300_°C_per_s": "5.6e+12", "log10_rate_constant_per_s": {"rev-vdW-DF2": [8.7, 9.5, 10.0], "r²SCAN+rVV10": [9.0, 9.7, 10.2], "optB88-vdW": [8.3, 9.1, 9.7], "RPBE": [7.1, 8.1, 8.9], "range": [1.9, 1.6, 1.3], "range_without_RPBE": [0.7, 0.6, 0.5]}}, "backward": {"rev-vdW-DF2_zero_point_change_to_the_top_eV": -0.01, "rev-vdW-DF2_prefactor_over_the_top_at_300_°C_per_s": "4.9e+11", "log10_rate_constant_per_s": {"rev-vdW-DF2": [-4.0, -1.3, 0.6], "r²SCAN+rVV10": [-3.9, -1.2, 0.7], "optB88-vdW": [-4.6, -1.8, 0.2], "RPBE": [-8.3, -4.8, -2.4], "range": [4.4, 3.6, 3.1], "range_without_RPBE": [0.7, 0.6, 0.5]}}}, "in_rev-vdW-DF2": {"apart": {"CF3C(O)CO*": "O to 1 Rh (×2); C to 1 Rh (×2)", "CO*": "C to 2 Rh", "CF3CO*": "O to 1 Rh; C to 2 Rh"}, "along_the_path": {"before": {"eV_against_the_top_on_the_structures_mesh": -0.33, "parting_C2–C3_Å": 1.53, "bonded": "O to 2 Rh; C to 3 Rh; C to 1 Rh; O to 1 Rh"}, "top": {"eV_against_the_top_on_the_structures_mesh": 0.0, "parting_C2–C3_Å": 1.89, "bonded": "O to 2 Rh; C to 3 Rh; C to 1 Rh; O to 1 Rh"}, "after": {"eV_against_the_top_on_the_structures_mesh": -0.99, "parting_C2–C3_Å": 2.98, "bonded": "C to 3 Rh; C to 2 Rh; O to 1 Rh"}}, "at_the_top": {"bonds_to_the_slab_Å": {"O1–Rh(s)": [2.22, 2.22], "C2–Rh(s)": [2.02, 2.06, 2.28], "C3–Rh(s)": [2.0], "O4–Rh(s)": [2.13]}, "own_bonds_Å": {"O1–C2": 1.3, "C2–C3": 1.89, "C3–O4": 1.28, "C3–C5": 1.54, "C5–F6": 1.34, "C5–F7": 1.36, "C5–F8": 1.35}, "bader_charge_e": -0.98, "bader_charges_e": {"O1": -1.01, "C2": 0.43, "C3": 0.7, "O4": -1.01, "C5": 1.77, "F6": -0.61, "F7": -0.62, "F8": -0.64}, "work_function_eV": {"clean": 5.15, "with_it": 5.54}, "d_band_centre_of_the_bonded_atoms_when_clean_eV": -1.78, "largest_move_of_a_slab_atom_Å": 0.19, "wavenumbers_cm-1": "402i 49 57 64 148 190 232 240 278 292 331 380 444 487 495 555 621 700 868 1055 1120 1129 1165 1305", "structure_Å": "O1 0.00 0.00 1.06; C2 0.69 0.70 0.20; C3 2.11 1.45 1.19; O4 3.12 0.67 1.30; C5 1.59 2.03 2.52; F6 1.49 1.09 3.47; F7 2.46 2.98 2.96; F8 0.38 2.62 2.38; Rh(s) 0.16 -1.98 0.05; Rh(s) -1.97 -0.22 0.06; Rh(s) -0.48 1.54 -1.28; Rh(s) 1.57 -0.20 -1.38; Rh(s) 1.97 2.43 -0.55; Rh(s) 4.03 0.66 -0.63"}}, "run_times": ["a search for a fragment's poses with the learned potential PET-MAD (80 atoms): 733 s on 16 vCPUs (AMD EPYC).", "a search for a step's saddles with the learned potential PET-MAD (80 atoms): 1,057 s on 16 vCPUs (Intel Xeon).", "rev-vdW-DF2 search for a saddle and its ends in our DFT code, with the learned potential PET-MAD choosing the steps, 2 runs (80 atoms): 767 to 1,243 s each on 16 vCPUs (AMD EPYC, Intel Xeon).", "rev-vdW-DF2 relaxation of a slab in our DFT code (72 atoms): 34 s on 16 vCPUs (AMD EPYC).", "rev-vdW-DF2 single point on a slab in our DFT code, with a search for lower electronic states, 3 runs (72 to 80 atoms): 25 to 484 s each on 16 vCPUs (AMD EPYC, Intel Xeon).", "r²SCAN+rVV10 single point on a slab in our DFT code, with a search for lower electronic states, 2 runs (72 to 80 atoms): 122 to 250 s each on 16 vCPUs (AMD EPYC, Intel Xeon).", "optB88-vdW single point on a slab in our DFT code, with a search for lower electronic states, 2 runs (72 to 80 atoms): 38 to 254 s each on 16 vCPUs (AMD EPYC, Intel Xeon).", "RPBE single point on a slab in our DFT code, with a search for lower electronic states, 2 runs (72 to 80 atoms): 29 to 142 s each on 16 vCPUs (AMD EPYC, Intel Xeon).", "searches for saddles and their ends with a learned potential, and not DFT (80 atoms): 19 s on one shared H100.", "rev-vdW-DF2 force constants of an adsorbate by finite differences in our DFT code, 2 runs (80 atoms): 433 to 556 s each on 16 vCPUs (AMD EPYC, Intel Xeon)."]}